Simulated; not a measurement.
{"formula": "GaBi", "space_group": "Cmcm", "property": "band gap", "method": {"name": "HSE06, without phonons or spin–orbit coupling, but for the values that name the coupling", "program": "dft", "known_error": "In our tests HSE06 closed several narrow gaps, of up to 0.3 eV, and an optical one of 0.75 eV. A zero can also be false where the real crystal has a lower symmetry."}, "caution": "The crystal's structure or ground state is in some doubt; see the notes after the results.", "structure": {"cell": {"a": 3.183, "b": 16.767, "c": 3.86}, "sites": [["Ga", "4c", 0, 0.2164, 0.25], ["Bi", "4c", 0, 0.9226, 0.25]], "relaxed_in": "r²SCAN+rVV10", "starting_structure": "a calculated one from the Alexandria database"}, "values": {"band_gap_eV": 0.0, "band_gap_with_spin_orbit_eV": 0.0}, "ground_state": {"method": "r²SCAN+rVV10", "program": "dft", "energy_above_hull_meV_per_atom": 135, "band_gap_eV": 0.0, "band_gap_with_spin_orbit_eV": 0.0, "magnetic_order": "none"}, "notes_on_the_results": {"notes": ["When HSE06 is made self-consistent with spin–orbit coupling, there is still no gap.", "The remaining notes are on the crystal's structure and ground state.", "The crystal's relaxation began in space group P2_1/m with 4 atoms in the primitive cell, and ended within 0.03 Å of the higher symmetry of space group Cmcm.", "Started from a learned potential's guess instead, DFT relaxes the crystal into another form, with space group Cmcm and 26.03 Å³ per atom, which is 9 meV per atom lower.", "Another structure of this formula, one from the Materials Project in space group F-43m, lies 131 meV per atom below the crystal."]}, "run_times": {"this_property": ["HSE06 single point with band energies (4 atoms, 140 k-points, bands at 13 k-points): 12 s on 16 vCPUs (AMD EPYC).", "r²SCAN+SOC single point with band energies (4 atoms, 270 k-points, with a search for the band edges over many further k-points): 18 s on 16 vCPUs (Intel Xeon).", "HSE06+SOC single point with band energies (4 atoms, 140 k-points, bands at 5 k-points): 2.8 min on 16 vCPUs (Intel Xeon).", "r²SCAN single point (4 atoms, 84 k-points): 6 s on 4 vCPUs (Intel Xeon).", "r²SCAN single point (4 atoms, 2,112 k-points): 43 s on 16 vCPUs (Intel Xeon).", "r²SCAN single point with band energies (4 atoms, 432 k-points, bands at 591 k-points): 6 s on 16 vCPUs (AMD EPYC).", "Together these used 66 vCPU-minutes."]}}